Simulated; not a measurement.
{"formula": "U2NpN6", "space_group": "C2/m", "property": "orbital make-up of the electronic states", "method": {"name": "r²SCAN, with Löwdin's projections of the states", "program": "our DFT code", "known_error": "In our tests on 61 crystals, our DFT code and VASP agreed within 0.05 eV on a centre and 1 point on a share nine times in ten, but another choice of orbitals often changes a share by 10 to 60% of itself, and typically moves a centre by 0.1 eV, or by 0.3 for an early metal's d and 0.7 for a metal's p."}, "notes": ["Our DFT code projects the states on free atoms' orbitals, made orthogonal by Löwdin's method, and our own script averages over energy, so counts and shares are approximate.", "A shell's centre is the mean energy of the middle 80% of its filled states, over all its element's atoms, and its marks are the means around their 10% and 90% points. Its count includes its share of the bonds, so a formally empty shell has one too.", "What a shell has below the lowest energy that is counted, as in the 2s bands of N, O and F, is left out, so its count can be short.", "Energies are from the valence-band top, and states are counted down to −12 eV. A shell may have gaps between its marks, so its centre is a mean and needn't be a level. Weight in a distant band can pull a mark far out, and the centre too.", "In reality the 5f states of U and Np are much changed by spin–orbit coupling and by correlation, which are left out, so their figures are only a rough guide.", "The shares of the highest filled and the lowest empty state are means over any states that are degenerate with them. Those within 0.3 eV can differ, since a flatter band nearby can outweigh that state.", "The rest of the states lies in shells that aren't named, such as most elements' outer s, or in no orbital, as between the atoms. Most metals' empty p shells aren't projected on, so their neighbours' counts and shares take in part of that weight.", "The d shells of U and Np are wide enough to take in part of the neighbours' states, so their weight in the filled states can be too high.", "The remaining notes are on the crystal's structure and ground state.", "A partly filled 5f shell has several states in r²SCAN, and a calculation can end in one that is up to 0.1 eV per atom above the lowest, with another gap and another ranking of the magnetic orders. An order of the 5f electrons can distort a crystal far more here than it really does: in our tests it strained a cubic one by 3.5%. In our tests against measurement, r²SCAN bound U₂N₃ too strongly, by 0.12 to 0.15 eV per atom, though it had UN's formation energy right.", "The ground state's moments on neptunium are the spins alone, without the orbital moments that spin–orbit coupling brings. The real moments on neptunium, and their order, may be quite different, or they may vanish.", "r²SCAN puts the filled 5f levels of neptunium too high and the empty ones too low, so the real gap may be much wider than r²SCAN's.", "The ground state's two gaps alone don't show whether spin–orbit coupling has inverted the bands.", "r²SCAN can choose the wrong magnetic order, or give one to a crystal that really has none."], "structure": {"cell": {"a": 12.169, "b": 3.73, "c": 5.275, "beta": 113.74}, "sites": [["U", "4i", 0.3341, 0, 0.3379], ["Np", "2a", 0, 0, 0], ["N", "4i", 0.1612, 0, 0.9378], ["N", "4i", 0.1728, 0, 0.4506], ["N", "4i", 0.4922, 0, 0.7422]], "relaxed_in": "r²SCAN", "starting_structure": "a calculated one from the Alexandria database"}, "values": {"filled_shells": {"U 6d": {"electrons_per_atom": 1.8, "centre_eV": -4.21, "lower_mark_eV": -6.3, "upper_mark_eV": -2.2}, "U 5f": {"electrons_per_atom": 2.6, "centre_eV": -2.25, "lower_mark_eV": -4.0, "upper_mark_eV": -0.9}, "Np 6d": {"electrons_per_atom": 1.7, "centre_eV": -4.12, "lower_mark_eV": -6.0, "upper_mark_eV": -2.2}, "Np 5f": {"electrons_per_atom": 3.7, "centre_eV": -1.93, "lower_mark_eV": -3.6, "upper_mark_eV": -0.5}, "N 2p": {"electrons_per_atom": 3.5, "centre_eV": -3.1, "lower_mark_eV": -5.0, "upper_mark_eV": -1.1}}, "shares_within_0.3_eV_of_the_valence_band_top_percent": {"Np 5f": 53, "U 5f": 25, "N 2p": 18, "U 6d": 2, "Np 6d": 1, "the rest": 2}, "shares_within_0.3_eV_of_the_conduction_band_bottom_percent": {"Np 5f": 62, "U 5f": 28, "N 2p": 6, "U 6d": 2, "the rest": 1}, "shares_of_the_highest_filled_state_percent": {"Np 5f": 50, "N 2p": 25, "U 5f": 20, "U 6d": 2, "Np 6d": 1, "the rest": 2}, "shares_of_the_lowest_empty_state_percent": {"Np 5f": 58, "U 5f": 34, "N 2p": 4, "U 6d": 2, "the rest": 2}, "other_spins_edge_below_the_valence_band_top_eV": 0.57, "other_spins_edge_above_the_conduction_band_bottom_eV": 0.37, "top_and_bottom_have_opposite_spins": false}, "ground_state": {"method": "r²SCAN", "program": "our DFT code", "energy_above_hull_meV_per_atom": 59, "magnetic_order": "ferromagnetic"}, "notes_on_the_results": {"notes": ["The remaining notes are on the crystal's structure and ground state.", "The crystal's relaxation began in space group Immm with 9 atoms in the primitive cell, and didn't keep that symmetry."]}, "run_times": {"this_property": ["Our DFT code, r²SCAN single point with density of states (36 atoms, 192 k-points, 768-point k-mesh for the density of states, spin-polarised): 11 min on 16 vCPUs (Intel Xeon)."]}}